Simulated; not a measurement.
{"step": "CH2* → CH* + H*", "face": "RuAl(110)", "about": "Part of a network of reactions for the thermal atomic layer deposition of RuAl on itself. The slab was cut from the crystal at rev-vdW-DF2's lattice (a = 2.993 Å), and is 6.3 Å thick, with its lowest 50% of atoms held and Al and Ru outermost. In rev-vdW-DF2 its surface energy is 42% above that of the lowest face that was tried, (100), at chemical potentials midway between those of the film's equilibria with its two neighbouring solids. In rev-vdW-DF2's tests of this slab with Cl, CO and an adatom, a finer k-mesh than the energies' moved an energy of adsorption by up to 0.007 eV (0.4%), a wider cell (where the site was the same) by 0.01 eV (0.6%), and more held layers by 0.05 eV (2.7%), where the percentages are of those energies' mean size. The clean slab has no moment in rev-vdW-DF2, but r²SCAN+rVV10 has a magnetic state that is 1 meV an atom lower, which isn't used.", "method": "Plane-wave PAW DFT in our DFT code. rev-vdW-DF2 made the structures and vibrations, from starts that learned potentials proposed, and r²SCAN+rVV10, optB88-vdW and RPBE are single points on those structures. optB88-vdW is close kin to rev-vdW-DF2, so their agreement shows little, and RPBE has no dispersion, so it binds large fragments too weakly. A star marks what is adsorbed. Each fragment is alone in its cell on a clean face, where a film that grows is crowded and rough. Energies are electronic, with no zero-point energy unless they say so. The slab is Al32Ru32, with its lowest 32 atoms held, in a cell of 1.01 nm² by 22.5 Å, with a dipole correction. Its k-mesh is 2×2 shifted for structures and 3×3 for energies, which are extrapolated from a Gaussian smearing of 0.2 eV. Each energy had a search for lower electronic states. rev-vdW-DF2's also tested for a magnet, and the other methods have spin only where it found one. Wavenumbers are with the slab held still, so by the reduced mass the stretch of a bond to one of its atoms is too low, by up to about half where that atom is much the lighter. Reactants and products are each at their lowest found, and apart, from runs that aren't among those timed here. Atoms count as bonded within 1.22 times the sum of their covalent radii plus 0.1 Å, and hollows of different stacking aren't told apart.", "search": "The learned potential PET-MAD began 18 scans and 40 guesses with the bonds half made, and refined the lowest, which it also tried at 24 other places. Another learned potential climbed from 32 copies of the lowest tops. DFT tried 1 of the lowest paths, and a lower one may exist. Moves between sites and conformers are taken to be faster than the step. One calculator jumped between all these structures, which is the likely cause of any warning on its trajectory's energy.", "known_errors": ["Against 15 barriers of small molecules on Ru, Rh, Ir and NiAl, derived from measurements (three are those of functionals that match molecular beams, one of them RPBE), the mean absolute error was 0.41 eV (46% of the mean size) in rev-vdW-DF2, 0.50 (55%) in r²SCAN+rVV10, 0.35 (39%) in optB88-vdW and 0.16 (18%) in RPBE. On average rev-vdW-DF2 put the 7 from the gas 0.56 eV (77%) too low, the 5 splittings on the surface 0.29 eV (31%) too low and the 3 recombinations 0.28 eV (22%) too high. In rev-vdW-DF2, 29 differences between them of over 0.2 eV (0.87 on average) were 58% off, and 86% had the right sign. So rev-vdW-DF2 missed our pass mark (0.2 eV and 25%, with differences under 50% off and 85% right in sign). RPBE met it. Trends between faces are barely tested. No measured case had a halogen, a precursor or a large ligand, or was on Mo or a silicide.", "A random 162 steps were searched again on PET-MAD alone, about three times as hard and from another seed. In rev-vdW-DF2 its top was over 0.1 eV lower (about 14% of a typical barrier) in 24, and that much higher in 11. Only 10 of the lower ones were converged saddles that lead to the products, and those were at most 0.5 eV lower.", "As a test of the program alone, VASP made r²SCAN+rVV10 single points on the same structures for 1099 steps of smaller fragments without spin. Its barriers differed from our DFT code's by a mean 0.004 eV (0.6% of their mean size), and by at most 0.03."], "outcome": "The top is a saddle that was converged on DFT's forces, with a negative curvature along its mode. DFT relaxations from its two sides gave the structures before and after it. Those could stop at 0.05 eV/Å, so either may be a shelf and no true minimum.", "top_above_the_reactants_eV": {"rev-vdW-DF2": 0.2, "r²SCAN+rVV10": 0.18, "optB88-vdW": 0.26, "RPBE": 0.24, "range": "0.08 eV, 36% of their mean size (0.08 eV without RPBE)"}, "reaction_energy_eV": {"rev-vdW-DF2": -0.67, "r²SCAN+rVV10": -0.82, "optB88-vdW": -0.6, "RPBE": -0.61, "range": "0.22 eV, 33% of their mean size (0.22 eV without RPBE)", "signs": "agree"}, "rates": {"about": "By transition-state theory, at kT/h over the highest in free energy of the top and the two sides, with no tunnelling, diffusion or count of equivalent paths. Where two fragments meet, a constant is per site, and is to be multiplied by both coverages. The adsorbate's atoms vibrate harmonically on a rigid slab, with imaginary modes and those under 50 cm⁻¹ raised to that, which understates the entropy of what is loosely bound.", "°C": [200, 300, 400], "forward": {"rev-vdW-DF2_zero_point_change_to_the_top_eV": -0.11, "rev-vdW-DF2_prefactor_over_the_top_at_300_°C_per_s": "7.8e+12", "log10_rate_constant_per_s": {"rev-vdW-DF2": [11.9, 12.1, 12.3], "r²SCAN+rVV10": [12.1, 12.3, 12.4], "optB88-vdW": [11.2, 11.6, 11.8], "RPBE": [11.5, 11.7, 12.0], "range": [0.9, 0.7, 0.6], "range_without_RPBE": [0.9, 0.7, 0.6]}}, "backward": {"rev-vdW-DF2_zero_point_change_to_the_top_eV": -0.01, "rev-vdW-DF2_prefactor_over_the_top_at_300_°C_per_s": "8.8e+12", "log10_rate_constant_per_s": {"rev-vdW-DF2": [3.7, 5.4, 6.6], "r²SCAN+rVV10": [2.4, 4.3, 5.6], "optB88-vdW": [3.8, 5.4, 6.6], "RPBE": [3.9, 5.6, 6.7], "range": [1.5, 1.3, 1.1], "range_without_RPBE": [1.4, 1.1, 1.0]}}}, "in_rev-vdW-DF2": {"apart": {"CH2*": "C to 1 Al and 2 Ru", "CH*": "C to 2 Al and 2 Ru", "H*": "H to 2 Ru"}, "along_the_path": {"before": {"eV_against_the_top_on_the_structures_mesh": -0.15, "parting_C1–H3_Å": 1.1, "bonded": "C to 1 Al and 2 Ru"}, "top": {"eV_against_the_top_on_the_structures_mesh": 0.0, "parting_C1–H3_Å": 1.4, "bonded": "C to 1 Al and 2 Ru; H to 1 Ru"}, "after": {"eV_against_the_top_on_the_structures_mesh": -0.79, "parting_C1–H3_Å": 3.02, "bonded": "C to 2 Al and 2 Ru; H to 2 Ru"}}, "at_the_top": {"bonds_to_the_slab_Å": {"C1–Ru(s)": [1.97, 2.01], "C1–Al(s)": [2.27], "H3–Ru(s)": [1.69]}, "own_bonds_Å": {"C1–H2": 1.1, "C1–H3": 1.4}, "bader_charge_e": -0.68, "bader_charges_e": {"C1": -0.74, "H2": 0.08, "H3": -0.03}, "work_function_eV": {"clean": 4.91, "with_it": 4.71}, "d_band_centre_of_the_bonded_atoms_when_clean_eV": -0.83, "largest_move_of_a_slab_atom_Å": 0.11, "wavenumbers_cm-1": "613i 190 354 467 579 631 1042 1826 2946", "structure_Å": "C1 0.00 0.00 1.34; H2 0.04 -0.39 2.37; H3 0.34 1.30 1.73; Al(s) 1.51 -1.02 -0.01; Ru(s) 0.54 1.45 0.06; Ru(s) -1.15 -0.95 0.06"}}, "run_times": ["a search for a fragment's poses with the learned potential PET-MAD (67 atoms): 82 s on 16 vCPUs (Intel Xeon).", "a search for a step's saddles with the learned potential PET-MAD (67 atoms): 609 s on 16 vCPUs (AMD EPYC).", "rev-vdW-DF2 search for a saddle and its ends in our DFT code, with the learned potential PET-MAD choosing the steps (67 atoms): 219 s on 16 vCPUs (AMD EPYC).", "rev-vdW-DF2 relaxation of a slab in our DFT code (64 atoms): 22 s on 16 vCPUs (AMD EPYC).", "rev-vdW-DF2 single point on a slab in our DFT code, with a search for lower electronic states, 3 runs (64 to 67 atoms): 40 to 566 s each on 16 vCPUs (Intel Xeon).", "r²SCAN+rVV10 single point on a slab in our DFT code, with a search for lower electronic states, 2 runs (64 to 67 atoms): 60 to 120 s each on 16 vCPUs (AMD EPYC).", "optB88-vdW single point on a slab in our DFT code, with a search for lower electronic states, 2 runs (64 to 67 atoms): 50 to 61 s each on 16 vCPUs (Intel Xeon).", "RPBE single point on a slab in our DFT code, with a search for lower electronic states, 2 runs (64 to 67 atoms): 22 to 50 s each on 16 vCPUs (Intel Xeon).", "searches for saddles and their ends with a learned potential, and not DFT (67 atoms): 7 s on one shared H100.", "rev-vdW-DF2 force constants of an adsorbate by finite differences in our DFT code (67 atoms): 325 s on 16 vCPUs (AMD EPYC)."]}